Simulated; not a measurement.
{"material": "AlN with O on 6.25% of the anion sites and compensating vacancies on 2.08% of the cation sites, as a (0001) film at +3% biaxial strain", "series": ["AlN with 3 O on anion sites and 1 cation vacancy, in a cell of 48 formula units, as a film: the strain changes"], "method": "Plane-wave PAW DFT in our DFT code, with static nuclei, in a neutral periodic cell of 48 formula units, Al47N45O3. Structures were searched with the learned potential PET-MAD, which also proposed the steps, and relaxed on r²SCAN+rVV10's forces at the k-point (¼, ¼, ¼). Values in r²SCAN, PBEsol and LDA are each relaxed again in that functional, on its own lattice, and HSE06's are single points on the r²SCAN+rVV10 structures. Energies, gaps and charges are taken on four k-points that include Γ, after a search for lower electronic states, which also tries spin in the main method, and in the others if the gap is narrow. A gap is between the last filled and the first empty level there, a defect's included. The smooth cutoff is centred at 570 eV, or 510 eV in HSE06. The film is a bulk cell with no surfaces, whose plane is held at this strain from the same composition's stress-free wurtzite phase (positive is tensile). Its height is free. Coordinations are Hoppe's effective ones, with their weighted bond lengths. The dopants' and vacancies' sites aren't searched again in the reversed state, so it can differ in energy. Uniform reversal is a climbing elastic band on which the columns of atoms along c are held in step. The atoms are otherwise free. A barrier is its top over the starting state. That top wasn't tested for a second unstable direction, so a lower way may lie beside it. The polarisation is half the charge that a reversal moves along c, by Berry phases. Those phases, and the images' and the reversed state's energies, are at (¼, ¼, ¼). The steepest slope is the field along c at which the band's own path would run downhill throughout. Nothing is relaxed in a field, so it only estimates the intrinsic coercive field. Real films switch by nuclei and moving walls, at lower fields. The free path holds no atoms, and its barrier depends on the cell's size. It was searched with PET-MAD, on which its way between the saddles rests. The other methods have only the saddle that is highest in the main one.", "known_errors": ["The checks against measurements give mean differences, for r²SCAN+rVV10 unless another method is named. Our marks were set beforehand. A value's is in brackets, and changes between compositions or stresses have to be within 50% of their size, with 80% going the right way.", "The polarisation, against the remanent one of AlScN, AlBN, AlYN, AlGdN, GaScN and ZnMgO films: 7% off on 15 values (mark 10%); the changes are 37% off; 6 of 6 go the right way. This met our marks.", "The steepest slope of a uniform reversal's energy against its polarisation, in stress-free cells, against alloy films' coercive fields: 4.0 times as large on 9 values (mark 50%). This missed our marks. In clamped AlScN it's 6 times. Films switch by nuclei and moving walls.", "That slope's relative changes, against those of coercive fields: the changes are 39% off; 12 of 14 go the right way. This met our marks.", "Barriers have no measured values. Other dopants weren't checked, nor the effects of vacancies.", "VASP's r²SCAN+rVV10 differs by 1% on 6 barriers (of 228 meV per formula unit on average).", "In undoped crystals, on 24 barriers (of 409 meV per formula unit on average), the differences from the RPA are 3% for r²SCAN+rVV10, 4% for r²SCAN, 8% for PBEsol, 4% for LDA and 2% for HSE06.", "The free path is searched twice, the second time harder, and the lower sound one is kept. ", "Our DFT code warns that the Berry phases' mesh is coarse, but 2×2×4 k-points changed 7 polarisations by 0.2% at most.", "Another quasi-random arrangement of the dopants changed 12 uniform barriers by 4% on average, and 19 meV per formula unit at most."], "starting_state": {"r²SCAN+rVV10": {"a_A": 3.197, "c_A": 4.866, "c_over_a": 1.522, "mean_u": 0.3917, "least_and_most_buckling_of_a_column_A": [0.31, 0.56], "volume_per_cation_site_A3": 21.54, "by_element": {"Al": {"coordination": 4.0, "bond_A": 1.91, "bader_charge_e": 2.5}, "N": {"coordination": 4.0, "bond_A": 1.914, "bader_charge_e": -2.49}, "O": {"coordination": 3.0, "bond_A": 1.836, "bader_charge_e": -1.76}}, "mean_stress_in_the_plane_GPa": 12.2}, "gap_eV": {"r²SCAN+rVV10": 3.58, "HSE06": 4.31}}, "uniform_reversal": {"by the layered hexagonal structure": {"motion": "Each buckled layer flattens, and buckles the other way.", "barrier_meV_per_formula_unit": {"r²SCAN+rVV10": 194.3, "r²SCAN": 202.6, "PBEsol": 165.1, "LDA": 163.1, "HSE06": 195.2}, "polarisation_uC_per_cm2": {"r²SCAN+rVV10": 116.6, "r²SCAN": 116.7, "PBEsol": 114.5, "LDA": 116.2}, "steepest_slope_as_a_field_there_and_back_MV_per_cm": {"r²SCAN+rVV10": [23.6, 23.6], "r²SCAN": [24.4, 24.2], "PBEsol": [20.3, 20.3], "LDA": [20.7, 20.7]}, "reversed_state's_energy_meV_per_formula_unit": {"r²SCAN+rVV10": 0.0, "r²SCAN": 0.0, "PBEsol": 0.0, "LDA": 0.0}, "r²SCAN+rVV10": {"anions'_mean_travel_against_the_cations_A": 1.057, "effective_charge_of_an_anion_over_that_travel_e": -2.97, "images": {"charge_switched_uC_per_cm2": [0.0, 8.1, 18.6, 33.0, 52.8, 80.0, 116.6, 153.2, 180.3, 200.1, 214.5, 225.0, 233.1], "energy_meV_per_formula_unit": [0.0, 12.3, 43.3, 88.1, 138.3, 179.3, 194.5, 179.3, 138.5, 88.2, 43.3, 12.3, 0.0], "largest_force_left_eV_per_A": 0.07}}, "top": {"r²SCAN+rVV10": {"a_A": 3.197, "c_A": 4.236, "c_over_a": 1.325, "mean_u": 0.5, "least_and_most_buckling_of_a_column_A": [0.0, 0.0], "volume_per_cation_site_A3": 18.75, "by_element": {"Al": {"coordination": 4.2, "bond_A": 1.892, "bader_charge_e": 2.53}, "N": {"coordination": 4.2, "bond_A": 1.894, "bader_charge_e": -2.53}, "O": {"coordination": 3.0, "bond_A": 1.849, "bader_charge_e": -1.76}}, "mean_stress_in_the_plane_GPa": -14.3}, "gap_eV": {"r²SCAN+rVV10": 4.16, "HSE06": 4.89}}}}, "lowest_free_path_found": {"search": "PET-MAD relaxed 10 paths, towards 1 reversed state. The one that was kept, by its r²SCAN+rVV10 top, began as the route by the layered hexagonal structure, taken by single columns. It has 23 high summits in PET-MAD, of which r²SCAN+rVV10 refined 1.", "barrier_meV_per_formula_unit": {"r²SCAN+rVV10": 70.8, "r²SCAN": 68.4, "PBEsol": 67.7, "LDA": 70.3, "HSE06": 68.5}, "r²SCAN+rVV10": {"barrier_eV_per_cell": 3.4, "barrier_over_the_lowest_uniform_one": 0.36, "columns_at_the_top": {"under a fifth of the way": 16, "on their way": 1, "over four fifths of the way": 7}}, "top": {"r²SCAN+rVV10": {"a_A": 3.197, "c_A": 4.905, "c_over_a": 1.534, "mean_u": 0.4566, "least_and_most_buckling_of_a_column_A": [-0.59, 0.59], "volume_per_cation_site_A3": 21.71, "by_element": {"Al": {"coordination": 3.9, "bond_A": 1.903, "bader_charge_e": 2.5}, "N": {"coordination": 3.9, "bond_A": 1.907, "bader_charge_e": -2.5}, "O": {"coordination": 3.0, "bond_A": 1.833, "bader_charge_e": -1.76}}, "mean_stress_in_the_plane_GPa": 10.5}, "gap_eV": {"r²SCAN+rVV10": 3.84, "HSE06": 4.57}}}, "changes": {"from": "AlN with O on 6.25% of the anion sites and compensating vacancies on 2.08% of the cation sites, as a (0001) film at 0% biaxial strain", "the barrier to uniform reversal by the layered hexagonal structure, in meV per formula unit": {"r²SCAN+rVV10": -209.9, "r²SCAN": -206.8, "PBEsol": -200.4, "LDA": -209.3, "HSE06": -206.8, "methods_agree_on_the_sign": "yes"}, "the barrier on the lowest free path found, in meV per formula unit": {"r²SCAN+rVV10": -13.3, "r²SCAN": -12.1, "PBEsol": -14.0, "LDA": -14.7, "HSE06": -12.5, "methods_agree_on_the_sign": "yes"}, "the polarisation that reverses by the layered hexagonal structure, in μC/cm²": {"r²SCAN+rVV10": -14.2, "r²SCAN": -13.8, "PBEsol": -15.0, "LDA": -15.5, "methods_agree_on_the_sign": "yes"}}, "r²SCAN+rVV10_structure_at_the_top_by_the_layered_hexagonal_structure": {"cell_A": [[9.591, 0.0, 0.0], [0.0, 11.075, 0.0], [0.0, 0.0, 8.471]], "fractional_positions": {"Al": "0.0000 0.9999 0.9712; 0.1670 0.2497 0.9724; 0.0000 0.1661 0.2226; 0.1668 0.4169 0.2226; 0.0000 0.9999 0.4739; 0.1670 0.2497 0.4728; 0.0000 0.1671 0.7226; 0.1661 0.4169 0.7226; 0.0000 0.5005 0.9732; 0.1676 0.7505 0.9712; 0.0000 0.6677 0.2226; 0.1676 0.9173 0.2226; 0.0000 0.5005 0.4719; 0.1676 0.7505 0.4739; 0.0000 0.6675 0.7226; 0.1659 0.9171 0.7225; 0.3377 0.9977 0.9713; 0.5000 0.2487 0.9713; 0.3331 0.1654 0.2226; 0.5000 0.4162 0.2226; 0.3377 0.9977 0.4738; 0.5000 0.2487 0.4738; 0.3322 0.1673 0.7226; 0.5000 0.4154 0.7226; 0.3339 0.5003 0.9721; 0.5000 0.7544 0.9711; 0.3346 0.6670 0.2226; 0.5000 0.9166 0.2225; 0.3339 0.5003 0.4731; 0.5000 0.7544 0.4741; 0.3331 0.6653 0.7226; 0.6624 0.9977 0.9713; 0.8330 0.2497 0.9724; 0.6669 0.1654 0.2225; 0.8332 0.4169 0.2226; 0.6623 0.9977 0.4738; 0.8330 0.2497 0.4727; 0.6678 0.1673 0.7226; 0.8338 0.4169 0.7226; 0.6661 0.5003 0.9721; 0.8324 0.7505 0.9712; 0.6654 0.6670 0.2225; 0.8324 0.9173 0.2225; 0.6661 0.5003 0.4731; 0.8324 0.7505 0.4739; 0.6669 0.6653 0.7226; 0.8341 0.9171 0.7226", "N": "0.0000 0.9986 0.2226; 0.1675 0.2499 0.2226; 0.0000 0.1667 0.4715; 0.1668 0.4169 0.4721; 0.0000 0.0009 0.7226; 0.1657 0.2508 0.7226; 0.0000 0.1667 0.9737; 0.1668 0.4168 0.9731; 0.0000 0.5007 0.2226; 0.1678 0.7504 0.2226; 0.0000 0.6676 0.4724; 0.1681 0.9173 0.4770; 0.0000 0.5009 0.7226; 0.1675 0.7504 0.7226; 0.0000 0.6676 0.9727; 0.1682 0.9173 0.9681; 0.3310 0.0011 0.2226; 0.5000 0.2488 0.2226; 0.3334 0.1650 0.4771; 0.5000 0.4157 0.4721; 0.5000 0.2487 0.7226; 0.3334 0.1650 0.9680; 0.5000 0.4157 0.9731; 0.3334 0.5007 0.2226; 0.5000 0.7477 0.2226; 0.3348 0.6675 0.4773; 0.5000 0.9166 0.4598; 0.3334 0.4986 0.7226; 0.3348 0.6675 0.9678; 0.5000 0.9166 0.9854; 0.6690 0.0011 0.2225; 0.8325 0.2499 0.2226; 0.6666 0.1650 0.4771; 0.8332 0.4168 0.4721; 0.8343 0.2508 0.7226; 0.6666 0.1650 0.9680; 0.8332 0.4169 0.9731; 0.6666 0.5007 0.2226; 0.8322 0.7504 0.2226; 0.6652 0.6675 0.4773; 0.8318 0.9173 0.4770; 0.6666 0.4986 0.7226; 0.8325 0.7504 0.7226; 0.6652 0.6675 0.9678; 0.8319 0.9173 0.9681", "O": "0.3208 0.0063 0.7226; 0.5000 0.7370 0.7226; 0.6792 0.0063 0.7226"}}, "run_times": ["one route's r²SCAN+rVV10 relaxations and elastic bands in our DFT code, with starts and steps from PET-MAD (95 atoms): 424 s on 8 vCPUs (AMD EPYC 9755).", "a search for paths with PET-MAD, and its r²SCAN+rVV10 saddles in our DFT code, 2 runs (95 atoms): 1,918 to 4,215 s each on 16 vCPUs (Intel Xeon 6975P-C).", "r²SCAN+rVV10 single points in our DFT code, with a search for lower electronic states and Bader charges (95 atoms): 224 s on 8 vCPUs (AMD EPYC 9755).", "the phases, bands and saddle relaxed again in r²SCAN, in our DFT code, with steps from PET-MAD (95 atoms): 336 s on 8 vCPUs (AMD EPYC 9755).", "r²SCAN single points in our DFT code, with a search for lower electronic states (95 atoms): 88 s on 8 vCPUs (AMD EPYC 9755).", "the phases, bands and saddle relaxed again in PBEsol, in our DFT code, with steps from PET-MAD (95 atoms): 280 s on 8 vCPUs (AMD EPYC 9755).", "PBEsol single points in our DFT code, with a search for lower electronic states (95 atoms): 39 s on 8 vCPUs (AMD EPYC 9755).", "the phases, bands and saddle relaxed again in LDA, in our DFT code, with steps from PET-MAD (95 atoms): 171 s on 8 vCPUs (AMD EPYC 9755).", "LDA single points in our DFT code, with a search for lower electronic states (95 atoms): 36 s on 8 vCPUs (AMD EPYC 9755).", "HSE06 single points in our DFT code, with a search for lower electronic states (95 atoms): 21 s on one H100.", "r²SCAN+rVV10 single points in our DFT code, with a search for lower electronic states and Berry phases (95 atoms): 140 s on 8 vCPUs (Intel Xeon 6975P-C).", "r²SCAN single points in our DFT code, with a search for lower electronic states and Berry phases (95 atoms): 148 s on 8 vCPUs (AMD EPYC 9755).", "PBEsol single points in our DFT code, with a search for lower electronic states and Berry phases (95 atoms): 77 s on 8 vCPUs (AMD EPYC 9755).", "LDA single points in our DFT code, with a search for lower electronic states and Berry phases (95 atoms): 73 s on 8 vCPUs (AMD EPYC 9755)."]}